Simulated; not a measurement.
{"formula": "KAg3O2", "space_group": "Ibam", "property": "relaxed structure and formation energy", "method": {"name": "r²SCAN", "program": "dft", "known_error": "On oxides and halides in our tests, it missed measured formation enthalpies by 0.07 eV per atom and volumes by 1% on average. Its competing phases and elements may have used any of our builds. Put on one zero, their energies agreed within 0.13 meV per atom in nine of ten, but about one magnetic run in fifty ended in another state."}, "notes": ["A learned potential took the relaxation's first steps, and DFT finished it. No distortion of lower symmetry was looked for, except any that an order of spins or orbitals brings, so the crystal may be unstable against one.", "The hull is built from a list of measured and predicted phases of these elements, in the same method. Most of those were relaxed by a learned potential and then loosely by DFT, which in a few left the potential's cell as it was.", "In our tests the cohesive energies of 22 transition metals missed by 0.4 eV per atom on average, and a compound carries its elements' errors in proportion.", "A label such as Ag1 counts that element's sites, in the structure's order.", "The formation energy is relative to bcc K, fcc Ag and O₂ molecules.", "Our list of phases has no other structure of this formula, so none was compared.", "r²SCAN puts Cu's and Ag's filled d levels too high, so such a compound's gap is typically 0.8 to 1.5 eV too narrow, and can close."], "values": {"formation_energy_eV_per_atom": -0.511, "energy_above_hull_meV_per_atom": 16, "cohesive_energy_eV_per_atom": 3.03, "band_gap_eV": 0.93, "gap_is_direct": true, "least_direct_gap_eV": 0.93, "density_g_per_cm3": 6.03, "volume_Å3_per_atom": 18.11, "magnetic_order": "none", "dimensions_of_bonding": 3, "is_polar": false, "nearest_neighbours_Å": {"Ag–O": 2.08, "K–O": 2.6}, "neighbours": {"K": "4 O at 2.60 Å [KO₄ tetrahedron, angles 105 to 116°]", "Ag1": "2 O at 2.10 Å (180° apart) and 2 Ag at 3.09 Å", "Ag2": "2 O at 2.08 Å (180° apart) and 4 Ag (2 at 3.09 and 2 at 3.17 Å)", "O": "3 Ag (2 at 2.08 and 1 at 2.10 Å) and 2 K at 2.60 Å [OAg₃K₂ square pyramid]"}, "shortest_distances_of_other_pairs_Å": {"K–K": 3.09, "K–Ag": 3.19}, "lowest_mixture_of_other_formulas": [{"formula": "Ag3O", "space_group": "P-31m", "share_of_atoms": 0.444, "formation_energy_eV_per_atom": -0.128, "structure_is_from": "the Materials Project"}, {"formula": "KAgO", "space_group": "I4/mmm", "share_of_atoms": 0.333, "formation_energy_eV_per_atom": -0.888, "structure_is_from": "the Materials Project"}, {"formula": "KAgO2", "space_group": "Pmmm", "share_of_atoms": 0.222, "formation_energy_eV_per_atom": -0.784, "structure_is_from": "the Materials Project"}], "energy_above_that_mixture_meV_per_atom": 16}, "structure": {"cell": {"a": 6.347, "b": 11.073, "c": 6.185}, "sites": [["K", "4a", 0, 0, 0.25], ["Ag", "4d", 0.5, 0, 0], ["Ag", "8e", 0.25, 0.25, 0.25], ["O", "8j", 0.2491, 0.1238, 0]], "relaxed_in": "r²SCAN", "before_relaxation": {"source": "a calculated one from the Alexandria database", "space_group": "Ibam", "cell": {"a": 6.549, "b": 11.15, "c": 6.306}, "sites": [["K", "4a", 0, 0, 0.25], ["Ag", "4d", 0.5, 0, 0], ["Ag", "8e", 0.25, 0.25, 0.25], ["O", "8j", 0.2487, 0.1231, 0]]}}, "notes_on_the_results": {"notes": ["The relaxed crystal is itself among the listed phases, one built by analogy with a form of NaAg₃O₂.", "No moments survive from a start with parallel spins.", "The band gap is direct, at Γ."]}, "run_times": {"relaxation_and_ground_state": ["The learned potential PET-MAD, first guess at the structure, which DFT may not use (12 atoms): 11 s on 4 vCPUs (Intel Xeon).", "r²SCAN single point, 3 runs (12 atoms): from 16 s (48 k-points, spin-polarised) to 31 s (6×6×6 k-mesh) on 4 vCPUs (Intel Xeon), summing to 75 s.", "r²SCAN relaxation (12 atoms, 96 k-points, 6 steps): 9 s on 16 vCPUs (Intel Xeon).", "r²SCAN single point with band energies (12 atoms, 5×5×5 k-mesh, bands at 102 k-points): 12 s on 16 vCPUs (Intel Xeon).", "r²SCAN single point with band energies (12 atoms, 5×5×5 k-mesh, bands at 4 k-points): 32 s on 4 vCPUs (Intel Xeon).", "Together these used 13 vCPU-minutes."]}}